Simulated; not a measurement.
{"property": "core-level binding energies and their shifts (XPS)", "surface": "Mo(110), with half a layer of O in threefold hollows (2×1)", "species": "RuO4 (ruthenium tetroxide), adsorbed whole. 3 of its O are each bonded to 3 Mo of the surface. Within the slab 2 Mo–O bonds opened and 2 Mo–O bonds formed.", "structure_from": "r²SCAN+rVV10 in our DFT code relaxed it, after a search with a learned potential. It's the lowest structure found in which the adsorbate stays whole, but the search also met a lower product of a reaction. In that functional it lies at -6.68 eV from the clean slab and the free adsorbate.", "series": ["Core levels after adsorption of compounds of Ru on Mo(110), with half a layer of O in threefold hollows (2×1), changing the ligands", "Core levels after adsorption of RuO4 on metals with adsorbed O, changing the metal, with its usual cover of O", "Core levels after adsorption of RuO4 on the metals, nitrides and oxides that meet in selective deposition, changing the surface"], "slab": "The slab was cut from the bulk crystal, with 4 atomic layers. The lowest 2 are held at the bulk's places. Here its cell has 64 Mo, 12 O and Ru in all, on 1.12 nm², which makes 0.89 of the added species per nm². The pattern of O is borrowed from W(110).", "definition": "A binding energy is the energy that takes one electron out of that atom's core shell, with the other electrons relaxed and the nuclei held, as in the main line of an X-ray photoelectron spectrum (XPS). It counts from the Fermi level. For a shift from a gas, the clean face's work function is added. A shift is this line less the other, so that a positive one is a higher binding energy. Its initial-state part is the change in the depth of the shell's Kohn–Sham level without a hole, and its final-state part is the rest, which is negative where the hole is better screened. Satellites, multiplets and vibrations are left out.", "method": "Plane-wave PAW DFT in VASP 6.6.1, in r²SCAN, RPBE and PBEsol, all on that one structure, with a cutoff of 450 eV, real-space projectors, Gaussian smearing of 0.15 eV, a Γ-centred 3×3 mesh, and the Coulomb kernel cut off across the vacuum. The PAW files are Mo_sv, O and Ru. Each energy is the difference of two self-consistent total energies, with and without the hole (ΔSCF). The hole is spherical and has no spin, and the rest of the core is frozen. The runs have no spin. The electron goes to the Fermi level. Our own classical correction, for a charge and its mirror image with the calculated dipole, takes out the repulsion of the hole's periodic images. Charges are Bader's, from critic2, and count the hole's own. They're only a rough guide to a shift, since a hole makes its atom's basin swell, and the border between two atoms of one element moves easily. So a species' gain of Bader electrons overstates what the hole draws from the slab, most of all where its atom is bonded to the surface. A bond here is a distance within about 0.4 Å of the sum of two covalent radii.", "scale": "The calculation gives only differences, so each functional is made to match one measured line of each element, which no shift depends on: Ru 3d5/2 at 280 eV from the Fermi level in ruthenium (as given by the X-Ray Data Booklet); O 1s at 539.9 eV in H2O gas (as given by Ozaki et al., 2016); Mo 3d5/2 at 227.9 eV from the Fermi level in molybdenum (as given by the X-Ray Data Booklet).", "known_errors": "Our lab check was on faces of metals, clean and with atoms or small molecules. r²SCAN missed 19 measured shifts of the substrate's own top atoms by 0.07 eV on average, or 20% of their mean size (RPBE by 0.06 eV and PBEsol by 0.06 eV), and by 0.1 at most, and had the right sign in 15 of the 15 of 0.2 eV or more. It missed 34 binding energies by 0.20 eV on average, or 0.05% (RPBE by 0.26 eV and PBEsol by 0.27 eV), and by 0.7 at most. In a change of those from one species or surface to another it missed by 0.29 eV, or 23% of the changes' mean size. That met our own marks. It had no case like this one, with such a species on this sort of substrate, so these values' errors may be larger. A transition metal's own line in a compound is less sure: r²SCAN missed 6 measured shifts of Ti, Cr, Fe and Co between gases by 0.45 eV on average, or 18% (HSE06 by 0.30 eV). The scale of Ru is set in a metallic crystal, and carries over to other materials less well. On such scales r²SCAN's binding energies of gases were off from measurements by -0.1 to +0.1 eV for Sn, -1.2 to -0.3 eV for Ti, -1.1 to -0.3 eV for Cr, +0.3 to +0.4 eV for Fe and +0.2 to +0.9 eV for Co (at most 0.3%), and no other element was tested. A distance between such a line and another element's has that error too, and shifts between like compounds should be surer. On the molecules by which we chose the PAW files, r²SCAN's shifts differed on average from those of all-electron PySCF, whose whole core relaxes, by 0.34 eV for Ru (5%; 3 molecules; 0.07 eV in the final-state part alone), 0.03 eV for O (2%; 8 molecules; 0.05 eV in the final-state part alone) and 0.17 eV for Mo (3%; 4 molecules; 0.04 eV in the final-state part alone). In tests on Al, Cu or Ru, a line moved by 0.02 eV on average and 0.07 at most with the holes twice as far apart, at the same coverage (6 holes, in PBEsol); by 0.01 eV on average and 0.02 at most with a finer k-mesh (6 holes, in PBEsol); by 0.04 eV on average and 0.14 at most with a cutoff of 600 eV and exact projectors (6 holes, in r²SCAN). At the top of a tall species the holes' distance moved one by 0.11 eV. No thicker slab of a metal was tested. No shift of a surface species from a free molecule was checked against measurements, and such a one also has the error of the face's vacuum level. The lines are for this coverage, and include the field of the species in the other cells. In three PBEsol tests outside metals, a quarter of the coverage moved a line by 0.14 to 0.37 eV, or 14 to 27% of the species' change to the vacuum level. A line also depends on its structure: bonds 0.02 Å shorter moved one molecule's Hf 4f by 0.22 eV.", "doubts_on_the_structure": ["It counts as whole, but has 3 Ru–O bonds stretched by over 18%, and so has gone part of the way to a reaction."], "substrate": {"about": "Its own lines are of a hole in a supercell of 64 atoms of the bulk crystal, at the slab's calculated lattice. The scales' crystals have lattices of their own, so even a pure metal's line can differ a little from the one that sets its scale.", "binding_energy_eV": {"Mo 3d5/2": {"r²SCAN": 227.9, "RPBE": 227.9, "PBEsol": 227.9}}, "clean_face's_work_function_eV": {"r²SCAN": 5.09, "RPBE": 4.9, "PBEsol": 5.16}, "work_function_with_the_species_in_r²SCAN_eV": 5.31}, "lines": [{"line": "Ru 3d5/2", "atom": "Ru1", "which_is": "Ru in RuO4, bonded to 4 O", "atoms_like_it_with_itself": 1, "bond_lengths_ang": {"O": [1.62, 2.06, 2.06, 2.07]}, "height_over_the_clean_face's_outermost_heavy_atom_ang": 1.5, "binding_energy_eV": {"r²SCAN": 281.36, "RPBE": 281.05, "PBEsol": 281.01}, "shifts": [{"from": "free RuO4's Ru bonded to 4 O", "eV": {"r²SCAN": -9.2, "RPBE": -8.92, "PBEsol": -8.68}, "initial-state_part_in_r²SCAN_eV": -5.02, "final-state_part_in_r²SCAN_eV": -4.18}], "in_r²SCAN": {"bader_charge_without_and_with_the_hole_e": [1.48, 1.09], "species'_gain_of_bader_electrons_with_the_hole": 1.1, "correction_for_the_hole's_images_already_included_eV": 0.0}}, {"line": "O 1s", "atom": "O2", "which_is": "O in RuO4, bonded to Ru, and to 3 Mo of the surface", "atoms_like_it_with_itself": 3, "bond_lengths_ang": {"Ru": [2.06], "surface Mo": [2.07, 2.12, 2.18]}, "height_over_the_clean_face's_outermost_heavy_atom_ang": 0.2, "binding_energy_eV": {"r²SCAN": 530.58, "RPBE": 530.65, "PBEsol": 530.9}, "shifts": [{"from": "free RuO4's O bonded to Ru", "eV": {"r²SCAN": -3.65, "RPBE": -3.6, "PBEsol": -3.36}, "initial-state_part_in_r²SCAN_eV": -0.7, "final-state_part_in_r²SCAN_eV": -2.95}], "in_r²SCAN": {"bader_charge_without_and_with_the_hole_e": [-1.09, -0.76], "species'_gain_of_bader_electrons_with_the_hole": 0.75, "range_of_the_like_atoms'_initial-state_shifts_from_this_one_eV": [-0.02, 0.08], "correction_for_the_hole's_images_already_included_eV": 0.0}}, {"line": "O 1s", "atom": "O3", "which_is": "O in RuO4, bonded to Ru", "atoms_like_it_with_itself": 1, "bond_lengths_ang": {"Ru": [1.62]}, "height_over_the_clean_face's_outermost_heavy_atom_ang": 3.2, "binding_energy_eV": {"r²SCAN": 530.4, "RPBE": 530.46, "PBEsol": 530.6}, "shifts": [{"from": "free RuO4's O bonded to Ru", "eV": {"r²SCAN": -3.82, "RPBE": -3.78, "PBEsol": -3.65}, "initial-state_part_in_r²SCAN_eV": -0.22, "final-state_part_in_r²SCAN_eV": -3.6}], "in_r²SCAN": {"bader_charge_without_and_with_the_hole_e": [-0.57, -0.48], "species'_gain_of_bader_electrons_with_the_hole": 0.97, "correction_for_the_hole's_images_already_included_eV": 0.0}}, {"line": "Mo 3d5/2", "atom": "Mo4", "which_is": "surface Mo bonded to O and 10 Mo, and to 2 O of the species", "atoms_like_it_with_itself": 3, "bond_lengths_ang": {"O": [2.08], "Mo": "2.71 to 3.19", "species O": [2.05, 2.18]}, "height_over_the_clean_face's_outermost_heavy_atom_ang": -1.1, "binding_energy_eV": {"r²SCAN": 228.43, "RPBE": 228.39, "PBEsol": 228.39}, "shifts": [{"from": "the substrate's own line", "eV": {"r²SCAN": 0.54, "RPBE": 0.49, "PBEsol": 0.5}, "initial-state_part_in_r²SCAN_eV": 0.69, "final-state_part_in_r²SCAN_eV": -0.15}], "in_r²SCAN": {"bader_charge_without_and_with_the_hole_e": [0.86, 0.39], "range_of_the_like_atoms'_initial-state_shifts_from_this_one_eV": [-0.16, 0.02], "correction_for_the_hole's_images_already_included_eV": 0.0}}, {"line": "Mo 3d5/2", "atom": "Mo5", "which_is": "surface Mo bonded to O and 10 Mo, and to O of the species", "atoms_like_it_with_itself": 3, "bond_lengths_ang": {"O": [2.04], "Mo": "2.61 to 3.24", "species O": [2.25]}, "height_over_the_clean_face's_outermost_heavy_atom_ang": -1.1, "binding_energy_eV": {"r²SCAN": 228.25, "RPBE": 228.18, "PBEsol": 228.18}, "shifts": [{"from": "the substrate's own line", "eV": {"r²SCAN": 0.35, "RPBE": 0.29, "PBEsol": 0.29}, "initial-state_part_in_r²SCAN_eV": 0.51, "final-state_part_in_r²SCAN_eV": -0.16}], "in_r²SCAN": {"bader_charge_without_and_with_the_hole_e": [0.58, 0.15], "range_of_the_like_atoms'_initial-state_shifts_from_this_one_eV": [-0.11, 0.03], "correction_for_the_hole's_images_already_included_eV": 0.0}}], "agreement_of_the_functionals": {"shifts_whose_sign_they_agree_on": 5, "shifts_whose_sign_they_disagree_on": 0, "their_mean_span": "0.21 eV, or 6% of the shifts' mean size"}, "clean_face's_top_atoms'_binding_energies_in_r²SCAN_eV": ["O bonded to 3 Mo, 0.0 Å deep: 530.12", "Mo bonded to 2 O and 10 Mo, 1.1 Å deep: 228.29", "Mo bonded to O and 10 Mo, 1.2 Å deep: 228.05", "Mo bonded to 14 Mo, 3.4 Å deep: 228.01"], "structure": {"about": "In Å, with z along the outward normal. The atoms with lines are numbered, and the rest of the species and the slab's nearest atoms follow.", "cell_ang": [[10.891, 0.0, 0.0], [-3.63, 10.268, 0.0], [0.0, 0.0, 21.0]], "atoms": ["Ru1 0.00 0.00 0.00", "O2 1.29 -0.90 -1.33", "O3 -0.09 0.04 1.62", "Mo4 1.62 0.77 -2.68", "Mo5 0.65 3.34 -2.65", "O 0.32 1.56 -1.31", "O -1.32 -0.84 -1.36", "O 2.11 4.21 -1.53", "Mo -0.08 -1.82 -2.67", "Mo 2.60 -1.77 -2.68", "O 3.09 1.65 -1.50", "Mo -1.09 0.79 -2.70", "Mo -2.82 -1.77 -2.71", "Mo -1.96 3.33 -2.68", "Mo 0.80 -0.55 -4.90", "Mo -0.10 2.04 -4.91", "Mo 2.62 2.03 -4.86", "Mo -0.19 5.93 -2.73", "O 4.02 -0.91 -1.51", "O -0.55 -3.47 -1.51", "Mo 1.72 4.59 -4.86", "Mo 4.38 0.73 -2.70", "O -2.43 1.74 -1.52", "O -4.11 -0.85 -1.50", "Mo 3.52 3.26 -2.67", "Mo -1.01 4.59 -4.92", "Mo 2.64 5.81 -2.65", "Mo 3.54 -0.56 -4.86", "Mo 7.02 0.83 -2.67", "Mo -1.92 -0.56 -4.88"]}, "run_times": ["the ground state of a slab in VASP, in PBEsol and then RPBE and then r²SCAN (77 atoms): 2,961 s on 16 vCPUs (AMD EPYC).", "a core hole of a slab in VASP, in PBEsol and then RPBE and then r²SCAN, 5 runs (77 atoms): 2,516 to 4,084 s each on 16 vCPUs (AMD EPYC, Intel Xeon)."]}